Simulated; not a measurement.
{"formula": "InPS4", "space_group": "I-4", "property": "Seebeck coefficient against doping and temperature", "of": {"carriers": "electrons"}, "method": {"name": "Boltzmann equation at a constant relaxation time, on r²SCAN's bands with spin–orbit coupling", "program": "The DFT code and BoltzTraP2 26.3.1"}, "notes": ["BoltzTraP2 interpolated the bands from 228 k-points that symmetry leaves distinct, and misses further points near the edges by about 1 meV.", "Each mass is that of one parabolic band with as many electrons and the same conductivity or Seebeck coefficient.", "The values without an axis are for grains of all orientations side by side.", "While one sign of carrier conducts, the coefficient depends on how the relaxation time changes with energy, and not on its length. The second set of values has scattering in proportion to the density of states, which in doped crystals missed measurements by more, nearly always falling short, and sometimes had the wrong sign.", "The highest power factor is sought among the dopings of 10¹⁷ to 10²¹ per cm³ that give the coefficient the carriers' own sign, and leave the Fermi level within 0.5 eV of the gap.", "Doping only moves the Fermi level in the static crystal's bands, which is crude at 10²¹ per cm³. Phonon drag and polarons are left out, and whether the crystal can be so doped or so heated isn't calculated.", "The remaining notes are on the crystal's structure and ground state.", "The gap in r²SCAN is typically 20 to 30% too narrow, by our tests."], "caution": "Some of these results are doubtful; see the notes after them.", "values": {"net_doping_per_cm3": [1e+18, 1e+19, 1e+20, 1e+21], "seebeck_coefficient_microvolt_per_K": {"300 K": [-492, -309, -171, -65], "600 K": [-663, -466, -280, -125], "900 K": [-739, -541, -346, -167]}, "seebeck_coefficient_with_scattering_by_density_of_states_microvolt_per_K": {"300 K": [-347, -160, -31, 5], "600 K": [-509, -313, -134, -19], "900 K": [-608, -410, -218, -61]}, "seebeck_coefficient_by_axis_microvolt_per_K": {"a": {"300 K": [-488, -304, -168, -69], "600 K": [-662, -466, -279, -127], "900 K": [-738, -540, -345, -166]}, "c": {"300 K": [-502, -318, -178, -58], "600 K": [-665, -468, -280, -122], "900 K": [-741, -543, -348, -169]}}, "conductivity_over_relaxation_time_1e18_per_ohm_m_s": {"300 K": [0.046, 0.45, 3.7, 22], "600 K": [0.026, 0.26, 2.4, 17], "900 K": [0.016, 0.16, 1.6, 12]}, "conductivity_over_relaxation_time_by_axis_1e18_per_ohm_m_s": {"a": {"300 K": [0.048, 0.46, 3.7, 22], "600 K": [0.026, 0.26, 2.4, 17], "900 K": [0.016, 0.16, 1.6, 13]}, "c": {"300 K": [0.043, 0.41, 3.6, 22], "600 K": [0.025, 0.25, 2.3, 16], "900 K": [0.016, 0.16, 1.5, 12]}}, "fermi_level_above_the_conduction_band_bottom_eV": {"300 K": [-0.06, 0.0, 0.07, 0.19], "600 K": [-0.24, -0.12, 0.0, 0.15], "900 K": [-0.46, -0.28, -0.1, 0.1]}, "conductivity_mass_in_electron_masses": {"300 K": [0.61, 0.63, 0.77, 1.3], "600 K": [1.1, 1.1, 1.2, 1.7], "900 K": [1.7, 1.7, 1.8, 2.3]}, "seebeck_mass_in_electron_masses": {"300 K": [0.99, 1.1, 1.6, 2.2], "600 K": [1.9, 1.9, 2.0, 2.4], "900 K": [2.2, 2.2, 2.3, 2.4]}, "highest_power_factor_over_relaxation_time_1e10_W_per_m_K2_s": {"300 K": 12, "600 K": 27, "900 K": 35}, "doping_at_that_power_factor_per_cm3": {"300 K": 3e+20, "600 K": 6e+20, "900 K": 9e+20}, "seebeck_coefficient_at_that_power_factor_microvolt_per_K": {"300 K": -119, "600 K": -160, "900 K": -178}, "gap_of_these_bands_eV": 2.87}, "structure": {"cell": {"a": 5.757, "c": 9.043}, "sites": [["In", "2a", 0, 0, 0], ["P", "2c", 0, 0.5, 0.25], ["S", "8g", 0.1953, 0.2688, 0.3693]], "relaxed_in": "r²SCAN", "starting_structure": "a measured one from the Crystallography Open Database"}, "ground_state": {"method": "r²SCAN", "program": "dft", "energy_above_hull_meV_per_atom": 0, "magnetic_order": "none"}, "notes_on_the_results": {"notes": ["The bands have a gap of 2.87 eV, against a gap of 2.87 eV without spin–orbit coupling.", "Within 0.3 eV of their bottom, the conduction bands have minima at Γ (one valley), at the zone-boundary point k = (0.5, 0.5, 0) (2 valleys, 0.06 eV higher) and at the zone-boundary point k = (0, 0, 1) (one valley, 0.08 eV higher). Here k is in the reciprocal axes of the conventional cell. Valleys with a barrier of under 15 meV between them count as one.", "The remaining notes are on the crystal's structure and ground state.", "Learned potentials relaxed some other structures of this formula and put them higher, and DFT didn't calculate them, so one may still be lower."], "on_the_method": {"known_error": "In our only tests with gaps over 1 eV in r²SCAN, on three oxides and TiCoSb, whose gaps reach 2.2 eV, it fell short of all 14 measured coefficients, typically by a third."}}, "run_times": {"this_property": ["r²SCAN+SOC single point with band energies, 3 runs (6 atoms, 4×4×4 k-mesh): from 8 s (bands at 39 k-points) to 20 s (bands at 187 k-points) on 16 vCPUs (AMD EPYC), summing to 41 s.", "BoltzTraP2, band interpolation and Boltzmann transport (6 atoms, 14 bands, 228 irreducible k-points): 11 s on 4 vCPUs (AMD EPYC).", "BoltzTraP2, band interpolation and search for valleys (6 atoms, 14 bands, 228 irreducible k-points): 4 s on 4 vCPUs (AMD EPYC).", "Together these used 12 vCPU-minutes."]}}